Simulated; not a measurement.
{"formula": "Cr2CN", "space_group": "Pmm2", "property": "relaxed structure and formation energy", "method": {"name": "r²SCAN", "program": "dft", "known_error": "On magnetic metals in our tests, it missed measured formation enthalpies by 0.08 eV per atom and volumes by 2% on average. Its competing phases and elements may have used any of our builds. Put on one zero, their energies agreed within 0.13 meV per atom in nine of ten, but about one magnetic run in fifty ended in another state."}, "notes": ["A learned potential took the relaxation's first steps, and DFT finished it. No distortion of lower symmetry was looked for, except any that an order of spins or orbitals brings, so the crystal may be unstable against one.", "The hull is built from a list of measured and predicted phases of these elements, in the same method. Most of those were relaxed by a learned potential and then loosely by DFT, which in a few left the potential's cell as it was.", "In our tests the cohesive energies of 22 transition metals missed by 0.4 eV per atom on average, and a compound carries its elements' errors in proportion.", "The states at the Fermi level are averaged over about 0.1 eV.", "A label such as Cr1 counts that element's sites, in the structure's order.", "Our list of phases has no other structure of this formula, so none was compared.", "r²SCAN can give a metal moments that are too large, or that the real one lacks, and can choose the wrong order."], "caution": "Some of these results are doubtful; see the notes after them.", "structure": {"cell": {"a": 2.58, "b": 2.691, "c": 4.645}, "sites": [["Cr", "1a", 0, 0, 0], ["Cr", "1b", 0, 0.5, 0.4965], ["C", "1c", 0.5, 0, 0.6645], ["N", "1d", 0.5, 0.5, 0.1657]], "relaxed_in": "r²SCAN", "before_relaxation": {"source": "a guess, made by putting other elements into another crystal's structure, and relaxing or resizing it with learned potentials", "space_group": "Pmm2", "cell": {"a": 2.585, "b": 2.673, "c": 4.63}, "sites": [["Cr", "1a", 0, 0, 0], ["Cr", "1b", 0, 0.5, 0.4969], ["C", "1c", 0.5, 0, 0.6655], ["N", "1d", 0.5, 0.5, 0.1644]]}}, "values": {"formation_energy_eV_per_atom": -0.263, "energy_above_hull_meV_per_atom": 170, "cohesive_energy_eV_per_atom": 5.11, "band_gap_eV": 0.0, "states_at_fermi_level_per_eV_per_atom": 0.44, "unenhanced_sommerfeld_coefficient_mJ_per_K2_per_mol_of_atoms": 1.03, "density_g_per_cm3": 6.69, "volume_Å3_per_atom": 8.06, "magnetic_order": "antiferromagnetic", "kind_of_order_is_decided_in_this_method": false, "net_moment_μB_per_formula_unit": 0.0, "dimensions_of_bonding": 3, "is_polar": true, "nearest_neighbours_Å": {"Cr–N": 2.01, "Cr–C": 2.02}, "neighbours": {"Cr1": "4 N at 2.02 Å, 2 C at 2.02 Å and 8 Cr at 2.58 to 2.70 Å [CrN₄C₂ trigonal prism]", "Cr2": "2 N at 2.01 Å, 4 C at 2.02 Å and 8 Cr at 2.58 to 2.70 Å [CrN₂C₄ trigonal prism]", "C": "6 Cr at 2.02 Å", "N": "6 Cr (2 at 2.01 and 4 at 2.02 Å)"}, "lowest_mixture_of_other_formulas": [{"formula": "CrN", "space_group": "Fm-3m", "share_of_atoms": 0.5, "formation_energy_eV_per_atom": -0.862, "structure_is_from": "the Materials Project"}, {"formula": "Cr3C2", "space_group": "Pnma", "share_of_atoms": 0.417, "formation_energy_eV_per_atom": -0.004, "structure_is_from": "the Materials Project"}, {"formula": "C", "share_of_atoms": 0.083}], "energy_above_that_mixture_meV_per_atom": 170}, "notes_on_the_results": {"notes": ["Through its 2 C and 4 N, Cr1 shares faces with 2 Cr, edges with 6 Cr, and corners with 12 Cr (Cr–N/C–Cr 135°). Through its 4 C and 2 N, Cr2 shares faces with 2 Cr, edges with 6 Cr, and corners with 12 Cr (Cr–N/C–Cr 135°).", "The formation energy is relative to antiferromagnetic bcc Cr, graphite and N₂ molecules.", "The relaxed crystal is itself among the listed phases, one built by analogy with a form of Mo₂CN.", "The magnetic order is undecided, since the lowest states are too close to rank with confidence."]}, "run_times": {"relaxation_and_ground_state": ["The learned potential PET-OMat, first guess at the structure, which DFT may not use (4 atoms): 8 s on 4 vCPUs (Intel Xeon).", "r²SCAN single point, 22 runs: from 6 s (4 atoms, 1,000 k-points, light settings) to 39 s (8 atoms, 450 k-points, spin-polarised, light settings) on 4 vCPUs, summing to 6.0 min.", "r²SCAN single point (8 atoms, 3,360 k-points, spin-polarised): 1.8 min on 16 vCPUs (AMD EPYC).", "r²SCAN relaxation, 10 runs (spin-polarised): from 10 s (4 atoms, 1,000 k-points, 8 steps) to 32 s (4 atoms, 6,120 k-points, 5 steps) on 16 vCPUs (AMD EPYC), summing to 3.2 min.", "r²SCAN single point, 3 runs (spin-polarised, light settings): from 33 s (4 atoms, 810 k-points) to 85 s (8 atoms, 500 k-points) on 4 vCPUs, summing to 2.6 min.", "r²SCAN single point (16 atoms, 264 k-points, spin-polarised, light settings): 29 s on 16 vCPUs (AMD EPYC).", "r²SCAN single point with band energies (8 atoms, 3,360 k-points, bands at 502 k-points, spin-polarised): 2.1 min on 16 vCPUs (AMD EPYC).", "Together these used 2.6 vCPU-hours."]}}